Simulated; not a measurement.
{"formula": "ZnMnIn4Se8", "space_group": "P-4", "property": "band gap", "method": {"name": "HSE06, without phonons or spin–orbit coupling", "program": "dft", "known_error": "In our tests on eight chalcogenides of divalent manganese, HSE06 missed the measured gap by 0.3 eV on average, and was about 1 eV too narrow in the one oxide."}, "notes": ["Whether the gap is direct is judged in the zone of the magnetic cell, which is twice as large as the crystal's primitive cell and folds its bands.", "HSE06 with spin–orbit coupling isn't set up here for magnets.", "Spin–orbit coupling, which is left out, may change this gap.", "The remaining notes are on the crystal's structure and ground state.", "r²SCAN+rVV10 can choose the wrong magnetic order, or give one to a crystal that really has none."], "values": {"band_gap_eV": 1.99, "gap_type": "direct", "least_direct_gap_eV": 1.99, "band_gap_with_spin_orbit_eV": null}, "structure": {"cell": {"a": 5.743, "c": 11.553}, "sites": [["Zn", "1a", 0, 0, 0], ["Mn", "1d", 0.5, 0.5, 0.5], ["In", "1b", 0, 0, 0.5], ["In", "1c", 0.5, 0.5, 0], ["In", "2g", 0, 0.5, 0.2475], ["Se", "4h", 0.2168, 0.2632, 0.8697], ["Se", "4h", 0.2327, 0.7219, 0.6345]], "relaxed_in": "r²SCAN+rVV10", "starting_structure": "a guess, made by putting other elements into a structure that a learned potential had relaxed, and scaling its cell"}, "ground_state": {"method": "r²SCAN+rVV10", "program": "dft", "energy_above_hull_meV_per_atom": 2, "band_gap_eV": 1.44, "magnetic_order": "antiferromagnetic"}, "run_times": {"this_property": ["HSE06 single point with band energies (28 atoms, 12 k-points, bands at 3 k-points, spin-polarised): 96 s on 32 vCPUs (AMD EPYC)."]}}